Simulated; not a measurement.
{"material": "PbHfO₃/Ba₀.₅Sr₀.₅ZrO₃ on Ba₀.₅Sr₀.₅ZrO₃(001)", "family": "junctions of perovskite oxides", "design": {"substrate": "Ba0.5Sr0.5ZrO3", "face": "001", "first": "PbHfO3", "second": "Ba0.5Sr0.5ZrO3"}, "junction": "PbHfO₃/Ba₀.₅Sr₀.₅ZrO₃ on Ba₀.₅Sr₀.₅ZrO₃(001)", "structure": "perovskite", "substrate": "Ba₀.₅Sr₀.₅ZrO₃", "face": "(001)", "method": {"program": "dft", "version": "0.2.0 for most permittivities and relaxations of superlattices", "settings": "PAW at 520 eV. Each layer is relaxed in r²SCAN as a strained bulk crystal. Its band edges are those of a dielectric-dependent hybrid, which is PBE0 with its share of exact exchange set once to the inverse of the layer's electronic permittivity in r²SCAN. r²SCAN adds the shifts from a finer k-mesh and from spin–orbit coupling. The potentials at the atoms of an r²SCAN superlattice line up the two layers, whose middles are held while the interfaces relax, and the barriers are the mean of its two interfaces'."}, "check_against_measurements": {"summary": "The barrier for holes was compared with five measured junctions (Schafranek et al., 2011; Treske et al., 2015; Baniecki et al., 2017; Kim et al., 2019; Hoffmann et al., 2026), which are too few for a verdict. Two of the five are photoemission values that their authors think 0.3 and 0.4 eV too small, and two more junctions were left out since laboratories disagree. Its mean error was 0.58 eV in a value, more than the measured values' mean size of 0.34 eV, and 0.43 eV in a change between two junctions, which beats predicting no change (0.73 eV) only through one of the five. Two barriers calculated as 1.1 eV were measured as 0.16 and 0.30 eV, and one calculated as −0.54 eV as 0.15 eV. HSE06, which hadn't been chosen beforehand, did better on the same five, with 0.37 eV in a value and 0.16 eV in a change. The barrier for electrons did worse than predicting no change, with a mean error of 1.2 eV on six junctions, whose values were derived from valence offsets and gaps, or from tunnelling fits that their authors call underestimates (Kim et al., 2017 and 2019; Cho et al., 2021). Alloys and the gaps are unchecked.", "properties": {"barrier for holes": {"bar": "missed, with too few cases, an error in a change of 0.43 eV, against a bar of 0.35 and 0.73 for predicting no change, and an error in a value of 0.58 eV, against a bar of 0.17", "least_change_taken_as_resolved": "0.75 eV"}}, "failed": {"barrier for electrons": "an error in a change of 0.83 eV, against a bar of 0.13 and 0.27 for predicting no change"}}, "warnings": "An alloy is one small ordered cell, the interfaces are undoped, and the atoms don't vibrate. Whether a layer could be grown, or would relax its strain, separate or take another structure, is untested. Each bulk layer keeps a centre of inversion, so a ferroelectric is calculated unpolarised. The superlattice's free planes can polarise. In five junctions with a titanate, barring their moves in the plane changed the r²SCAN line-up by up to 0.05 eV. Relaxed in the DFT code's r²SCAN, eleven alloys' lattice constants lay from 0.1% below to 0.8% above the interpolated ones, so an alloy's strains can be out by that much. Two B cations in equal amounts are in rock-salt order, whose gap may be far from a random alloy's. The layers share an AO plane at one interface and a BO₂ plane at the other, and the barriers are the mean of the two. Those planes leave no charge even where the cations' valences differ, so any electron gas is left out.", "definitions": "The barrier for electrons is the second layer's conduction edge less the first's, and that for holes is the first's valence edge less the second's. Of the four methods, the last is the result, and the only one that the check against measurements speaks of. The substrate only sets the lattice in the plane. Strain is positive under tension, against a lattice that in an alloy is interpolated linearly between calculated ones.", "barriers_from_the_first_layer_into_the_second_eV": {"r²SCAN": {"electrons": 0.674, "holes": 0.593}, "HSE06": {"electrons": 0.806, "holes": 0.875}, "dielectric-dependent hybrid": {"electrons": 0.958, "holes": 1.127}, "that hybrid with spin–orbit coupling": {"electrons": 1.293, "holes": 1.117}}, "calculated_alignment": "straddling (type I)", "layers": [{"material": "PbHfO₃", "is_an_ordered_model_of_an_alloy": false, "strains_along_the_cell_vectors_in_the_plane_percent": [1.14, 1.14], "principal_strains_in_the_plane_percent": [1.14, 1.14], "strain_along_the_growth_percent": -1.07, "mean_bonds_A": {"Hf–O": 2.096}, "mean_B_O_B_angles_degrees": {"in the plane": 161.3, "across the plane": 157.5}, "electronic_permittivity_r2scan": 5.75, "share_of_exact_exchange": 0.174, "orbitals_of_the_edges_r2scan": {"valence": {"O 2p": 0.772, "Pb 6s": 0.217, "Pb 6p": 0.007}, "conduction": {"O 2s": 0.143, "O 2p": 0.039, "Hf 5s": 0.01, "Hf 5d": 0.044, "Pb 6p": 0.76}}, "gap_eV": {"r²SCAN": 2.696, "HSE06": 3.261, "dielectric-dependent hybrid": 3.418, "that hybrid with spin–orbit coupling": 3.086}, "structure_before_relaxing_A": {"symbols": ["O", "O", "O", "O", "O", "O", "O", "O", "O", "O", "O", "O", "Hf", "Hf", "Hf", "Hf", "Pb", "Pb", "Pb", "Pb"], "cell": [[5.88, 0.0, 0.0], [0.0, 5.88, 0.0], [0.0, 0.0, 8.166502]], "positions": [[1.323, 1.617, -0.204168], [4.263, 1.323, 0.204168], [1.617, 4.557, -0.204168], [4.557, 4.263, 0.204168], [0.293992, 0.0, 2.041626], [2.646008, 2.94, 2.041626], [1.323, 1.617, 4.28742], [4.263, 1.323, 3.879083], [1.617, 4.557, 4.28742], [4.557, 4.263, 3.879083], [-0.293992, 0.0, 6.124877], [3.233992, 2.94, 6.124877], [0.0, 0.0, 0.0], [2.94, 2.94, 0.0], [0.0, 0.0, 4.083251], [2.94, 2.94, 4.083251], [2.94, 0.0, 2.041626], [0.0, 2.94, 2.041626], [2.94, 0.0, 6.124877], [0.0, 2.94, 6.124877]]}, "structure_after_relaxing_A": {"symbols": ["O", "O", "O", "O", "O", "O", "O", "O", "O", "O", "O", "O", "Hf", "Hf", "Hf", "Hf", "Pb", "Pb", "Pb", "Pb"], "cell": [[5.88, 0.0, 0.0], [0.0, 5.88, 0.0], [0.0, 0.0, 8.134021]], "positions": [[1.400837, 1.538315, 7.806426], [4.340837, 1.401685, 0.327595], [1.539163, 4.478315, 7.806426], [4.479163, 4.341685, 0.327595], [0.403868, 0.004292, 2.033505], [2.536132, 2.944292, 2.033505], [1.400837, 1.538315, 4.394606], [4.340837, 1.401685, 3.739415], [1.539163, 4.478315, 4.394606], [4.479163, 4.341685, 3.739415], [5.476132, -0.004292, 6.100516], [3.343868, 2.935708, 6.100516], [0.0, 0.0, 0.0], [2.94, 2.94, 0.0], [-0.0, 0.0, 4.06701], [2.94, 2.94, 4.06701], [3.033579, 3.4e-05, 2.033505], [-0.093579, 2.940034, 2.033505], [2.846421, -3.4e-05, 6.100516], [0.093579, 2.939966, 6.100516]]}}, {"material": "Ba₀.₅Sr₀.₅ZrO₃", "is_an_ordered_model_of_an_alloy": true, "strains_along_the_cell_vectors_in_the_plane_percent": [0.0, 0.0], "principal_strains_in_the_plane_percent": [0.0, 0.0], "strain_along_the_growth_percent": 0.06, "mean_bonds_A": {"Zr–O": 2.102}, "mean_B_O_B_angles_degrees": {"in the plane": 164.9, "across the plane": 162.2}, "electronic_permittivity_r2scan": 4.37, "share_of_exact_exchange": 0.229, "orbitals_of_the_edges_r2scan": {"valence": {"O 2p": 0.995}, "conduction": {"O 2p": 0.019, "Zr 4d": 0.981}}, "gap_eV": {"r²SCAN": 3.962, "HSE06": 4.942, "dielectric-dependent hybrid": 5.503, "that hybrid with spin–orbit coupling": 5.496}, "structure_before_relaxing_A": {"symbols": ["O", "O", "O", "O", "O", "O", "O", "O", "O", "O", "O", "O", "Zr", "Zr", "Zr", "Zr", "Ba", "Sr", "Ba", "Sr"], "cell": [[5.88, 0.0, 0.0], [0.0, 5.88, 0.0], [0.0, 0.0, 8.315]], "positions": [[1.323, 1.617, -0.207889], [4.263, 1.323, 0.207889], [1.617, 4.557, -0.207889], [4.557, 4.263, 0.207889], [0.29398, 0.0, 2.07875], [2.64602, 2.94, 2.07875], [1.323, 1.617, 4.365389], [4.263, 1.323, 3.949611], [1.617, 4.557, 4.365389], [4.557, 4.263, 3.949611], [-0.29398, 0.0, 6.23625], [3.23398, 2.94, 6.23625], [0.0, 0.0, 0.0], [2.94, 2.94, 0.0], [0.0, 0.0, 4.1575], [2.94, 2.94, 4.1575], [2.94, 0.0, 2.07875], [0.0, 2.94, 2.07875], [2.94, 0.0, 6.23625], [0.0, 2.94, 6.23625]]}, "structure_after_relaxing_A": {"symbols": ["O", "O", "O", "O", "O", "O", "O", "O", "O", "O", "O", "O", "Zr", "Zr", "Zr", "Zr", "Ba", "Sr", "Ba", "Sr"], "cell": [[5.88, 0.0, 0.0], [0.0, 5.88, 0.0], [0.0, 0.0, 8.320197]], "positions": [[1.317012, 1.623111, 8.009708], [4.28712, 1.347071, 0.016432], [1.59288, 4.532929, 8.303765], [4.562988, 4.256889, 0.31049], [0.19036, 0.260684, 2.080049], [2.66041, 2.770754, 2.080049], [1.317012, 1.623111, 4.470588], [4.28712, 1.347071, 4.143666], [1.59288, 4.532929, 4.176531], [4.562988, 4.256889, 3.849609], [5.68964, -0.260684, 6.240148], [3.21959, 3.109246, 6.240148], [-0.0, 0.0, 0.0], [2.94, 2.94, 0.0], [-0.0, 0.0, 4.160099], [2.94, 2.94, 4.160099], [2.973839, -0.037858, 2.080049], [0.04329, 2.884659, 2.080049], [2.906161, 0.037858, 6.240148], [-0.04329, 2.995341, 6.240148]]}}], "superlattice": {"thicknesses_A": {"Ba₀.₅Sr₀.₅ZrO₃": 22.9, "PbHfO₃": 26.4}, "atoms_held": [1, 3, 6, 8, 11, 14, 17, 20, 23, 26, 29, 31, 34, 36, 39, 42, 45, 48, 51, 53, 56, 59, 63, 66, 70, 73, 76, 79, 82, 85, 89, 92, 95, 98, 102, 105, 108, 111, 115, 118], "structure_before_relaxing_A": {"symbols": ["O", "O", "O", "O", "O", "O", "O", "O", "O", "O", "O", "O", "O", "O", "O", "O", "O", "O", "O", "O", "O", "O", "O", "O", "O", "O", "O", "O", "O", "O", "O", "O", "O", "Zr", "Zr", "Zr", "Zr", "Zr", "Zr", "Zr", "Zr", "Zr", "Zr", "Zr", "Ba", "Ba", "Ba", "Sr", "Sr", "Sr", "Ba", "Ba", "Sr", "Sr", "Sr", "O", "O", "O", "O", "O", "O", "O", "O", "O", "O", "O", "O", "O", "O", "O", "O", "O", "O", "O", "O", "O", "O", "O", "O", "O", "O", "O", "O", "O", "O", "O", "O", "O", "O", "O", "O", "O", "O", "O", "Hf", "Hf", "Hf", "Hf", "Hf", "Hf", "Hf", "Hf", "Hf", "Hf", "Hf", "Hf", "Hf", "Pb", "Pb", "Pb", "Pb", "Pb", "Pb", "Pb", "Pb", "Pb", "Pb", "Pb", "Pb", "Pb"], "cell": [[5.88, 0.0, 0.0], [0.0, 5.88, 0.0], [0.0, 0.0, 49.31611]], "positions": [[1.317012, 1.623111, 49.005621], [1.317012, 1.623111, 8.009708], [1.317012, 1.623111, 16.329905], [4.28712, 1.347071, 8.336629], [4.28712, 1.347071, 16.656826], [1.59288, 4.532929, 49.299678], [1.59288, 4.532929, 8.303765], [1.59288, 4.532929, 16.623962], [4.562988, 4.256889, 8.630687], [4.562988, 4.256889, 16.950884], [0.19036, 0.260684, 2.080049], [0.19036, 0.260684, 10.400246], [0.19036, 0.260684, 18.720443], [2.66041, 2.770754, 2.080049], [2.66041, 2.770754, 10.400246], [2.66041, 2.770754, 18.720443], [1.317012, 1.623111, 4.470588], [1.317012, 1.623111, 12.790785], [1.317012, 1.623111, 21.110982], [4.28712, 1.347071, 4.143666], [4.28712, 1.347071, 12.463863], [4.28712, 1.347071, 20.78406], [1.59288, 4.532929, 4.176531], [1.59288, 4.532929, 12.496728], [1.59288, 4.532929, 20.816925], [4.562988, 4.256889, 3.849609], [4.562988, 4.256889, 12.169806], [4.562988, 4.256889, 20.490003], [5.68964, 5.619316, 6.240148], [5.68964, 5.619316, 14.560345], [3.21959, 3.109246, 6.240148], [3.21959, 3.109246, 14.560345], [3.21959, 3.109246, 22.880542], [0.0, 0.0, -0.0], [0.0, 0.0, 8.320197], [0.0, 0.0, 16.640394], [2.94, 2.94, 8.320197], [2.94, 2.94, 16.640394], [0.0, 0.0, 4.160099], [0.0, 0.0, 12.480296], [0.0, 0.0, 20.800493], [2.94, 2.94, 4.160099], [2.94, 2.94, 12.480296], [2.94, 2.94, 20.800493], [2.973839, 5.842142, 2.080049], [2.973839, 5.842142, 10.400246], [2.973839, 5.842142, 18.720443], [0.04329, 2.884659, 2.080049], [0.04329, 2.884659, 10.400246], [0.04329, 2.884659, 18.720443], [2.906161, 0.037858, 6.240148], [2.906161, 0.037858, 14.560345], [5.83671, 2.995341, 6.240148], [5.83671, 2.995341, 14.560345], [5.83671, 2.995341, 22.880542], [1.400837, 1.538315, 24.586452], [1.400837, 1.538315, 32.720473], [1.400837, 1.538315, 40.854494], [4.340837, 1.401685, 25.241642], [4.340837, 1.401685, 33.375663], [4.340837, 1.401685, 41.509684], [4.340837, 1.401685, 0.327595], [1.539163, 4.478315, 24.586452], [1.539163, 4.478315, 32.720473], [1.539163, 4.478315, 40.854494], [4.479163, 4.341685, 25.241642], [4.479163, 4.341685, 33.375663], [4.479163, 4.341685, 41.509684], [4.479163, 4.341685, 0.327595], [0.403868, 0.004292, 26.947552], [0.403868, 0.004292, 35.081573], [0.403868, 0.004292, 43.215594], [2.536132, 2.944292, 26.947552], [2.536132, 2.944292, 35.081573], [2.536132, 2.944292, 43.215594], [1.400837, 1.538315, 29.308653], [1.400837, 1.538315, 37.442674], [1.400837, 1.538315, 45.576695], [4.340837, 1.401685, 28.653462], [4.340837, 1.401685, 36.787483], [4.340837, 1.401685, 44.921504], [1.539163, 4.478315, 29.308653], [1.539163, 4.478315, 37.442674], [1.539163, 4.478315, 45.576695], [4.479163, 4.341685, 28.653462], [4.479163, 4.341685, 36.787483], [4.479163, 4.341685, 44.921504], [5.476132, 5.875708, 22.880542], [5.476132, 5.875708, 31.014563], [5.476132, 5.875708, 39.148584], [5.476132, 5.875708, 47.282605], [3.343868, 2.935708, 31.014563], [3.343868, 2.935708, 39.148584], [3.343868, 2.935708, 47.282605], [0.0, 0.0, 24.914047], [0.0, 0.0, 33.048068], [0.0, 0.0, 41.182089], [2.94, 2.94, 24.914047], [2.94, 2.94, 33.048068], [2.94, 2.94, 41.182089], [2.94, 2.94, 0.0], [0.0, 0.0, 28.981057], [0.0, 0.0, 37.115078], [0.0, 0.0, 45.249099], [2.94, 2.94, 28.981057], [2.94, 2.94, 37.115078], [2.94, 2.94, 45.249099], [3.033579, 3.4e-05, 26.947552], [3.033579, 3.4e-05, 35.081573], [3.033579, 3.4e-05, 43.215594], [5.786421, 2.940034, 26.947552], [5.786421, 2.940034, 35.081573], [5.786421, 2.940034, 43.215594], [2.846421, 5.879966, 22.880542], [2.846421, 5.879966, 31.014563], [2.846421, 5.879966, 39.148584], [2.846421, 5.879966, 47.282605], [0.093579, 2.939966, 31.014563], [0.093579, 2.939966, 39.148584], [0.093579, 2.939966, 47.282605]]}, "structure_after_relaxing_A": {"symbols": ["O", "O", "O", "O", "O", "O", "O", "O", "O", "O", "O", "O", "O", "O", "O", "O", "O", "O", "O", "O", "O", "O", "O", "O", "O", "O", "O", "O", "O", "O", "O", "O", "O", "Zr", "Zr", "Zr", "Zr", "Zr", "Zr", "Zr", "Zr", "Zr", "Zr", "Zr", "Ba", "Ba", "Ba", "Sr", "Sr", "Sr", "Ba", "Ba", "Sr", "Sr", "Sr", "O", "O", "O", "O", "O", "O", "O", "O", "O", "O", "O", "O", "O", "O", "O", "O", "O", "O", "O", "O", "O", "O", "O", "O", "O", "O", "O", "O", "O", "O", "O", "O", "O", "O", "O", "O", "O", "O", "O", "Hf", "Hf", "Hf", "Hf", "Hf", "Hf", "Hf", "Hf", "Hf", "Hf", "Hf", "Hf", "Hf", "Pb", "Pb", "Pb", "Pb", "Pb", "Pb", "Pb", "Pb", "Pb", "Pb", "Pb", "Pb", "Pb"], "cell": [[5.88, 0.0, 0.0], [0.0, 5.88, 0.0], [0.0, 0.0, 49.31611]], "positions": [[1.650532, 1.308073, 49.088886], [1.317012, 1.623111, 8.009708], [1.316586, 1.620366, 16.339661], [4.28712, 1.347071, 8.336629], [4.296253, 1.355611, 16.719865], [1.383587, 4.270963, 49.305051], [1.59288, 4.532929, 8.303765], [1.599234, 4.536879, 16.568099], [4.562988, 4.256889, 8.630687], [4.559094, 4.254346, 16.941092], [0.224901, 0.175536, 2.095763], [0.19036, 0.260684, 10.400246], [0.252202, 0.18515, 18.723527], [2.655417, 2.78748, 2.084376], [2.66041, 2.770754, 10.400246], [2.606481, 2.871563, 18.730587], [1.308643, 1.626214, 4.459438], [1.317012, 1.623111, 12.790785], [1.292286, 1.678259, 21.067898], [4.283893, 1.338616, 4.120874], [4.28712, 1.347071, 12.463863], [4.318761, 1.384904, 20.634844], [1.606696, 4.540147, 4.216521], [1.59288, 4.532929, 12.496728], [1.647648, 4.59044, 21.001522], [4.571024, 4.241563, 3.870401], [4.562988, 4.256889, 12.169806], [4.597227, 4.255586, 20.473739], [5.682398, 5.622631, 6.245476], [5.68964, 5.619316, 14.560345], [3.225305, 3.092577, 6.242372], [3.21959, 3.109246, 14.560345], [3.325785, 3.175378, 22.865384], [-0.01229, -0.059872, 0.036588], [0.0, 0.0, 8.320197], [0.001683, -0.019141, 16.645159], [2.94, 2.94, 8.320197], [2.926179, 2.938536, 16.639776], [-0.004582, -0.008907, 4.16974], [0.0, 0.0, 12.480296], [-0.00508, 0.008804, 20.809847], [2.935956, 2.94529, 4.166606], [2.94, 2.94, 12.480296], [2.950933, 2.900794, 20.798325], [2.943751, 5.876857, 2.089874], [2.973839, 5.842142, 10.400246], [2.970757, 5.808053, 18.728917], [0.020387, 2.878944, 2.096864], [0.04329, 2.884659, 10.400246], [-0.00095, 2.831571, 18.711575], [2.906341, 0.041343, 6.244571], [2.906161, 0.037858, 14.560345], [5.836839, 2.996802, 6.24248], [5.83671, 2.995341, 14.560345], [5.877451, 3.045134, 22.838926], [1.352758, 1.599021, 24.581036], [1.400837, 1.538315, 32.720473], [1.469963, 1.484426, 40.832767], [4.364497, 1.442754, 25.071828], [4.340837, 1.401685, 33.375663], [4.427592, 1.486858, 41.487796], [4.602562, 1.629584, 0.227953], [1.55986, 4.50935, 24.597538], [1.539163, 4.478315, 32.720473], [1.499615, 4.441658, 40.880373], [4.48183, 4.355931, 25.212468], [4.479163, 4.341685, 33.375663], [4.431958, 4.39829, 41.476047], [4.356709, 4.450943, 0.296255], [0.390532, -0.153591, 26.933357], [0.403868, 0.004292, 35.081573], [0.404714, 0.164643, 43.208991], [2.587915, 3.127372, 26.929763], [2.536132, 2.944292, 35.081573], [2.597966, 2.747556, 43.218464], [1.435208, 1.513745, 29.261191], [1.400837, 1.538315, 37.442674], [1.62556, 1.336448, 45.522471], [4.388692, 1.451813, 28.715614], [4.340837, 1.401685, 36.787483], [4.531185, 1.563607, 44.966713], [1.524087, 4.460622, 29.294384], [1.539163, 4.478315, 37.442674], [1.415842, 4.344217, 45.472688], [4.448966, 4.380976, 28.632977], [4.479163, 4.341685, 36.787483], [4.360191, 4.462895, 45.000552], [5.540469, 5.699765, 22.864569], [5.502245, 5.745839, 31.004977], [5.476132, 5.875708, 39.148584], [5.602427, 6.073315, 47.27773], [3.338652, 3.078126, 31.006378], [3.343868, 2.935708, 39.148584], [3.314915, 2.76353, 47.2883], [0.009208, 0.055348, 24.890508], [0.0, 0.0, 33.048068], [-0.021451, -0.02059, 41.169765], [2.913776, 2.877254, 24.886884], [2.94, 2.94, 33.048068], [2.949233, 2.978682, 41.16545], [2.955279, 2.938903, 0.038523], [-0.011257, 0.055315, 28.974481], [0.0, 0.0, 37.115078], [-0.004234, -0.070045, 45.225877], [2.946331, 2.88238, 28.98326], [2.94, 2.94, 37.115078], [2.91359, 3.006814, 45.246077], [2.967312, -0.276702, 26.913821], [3.033579, 3.4e-05, 35.081573], [2.918768, 0.242396, 43.25326], [5.779438, 3.148013, 26.922047], [5.786421, 2.940034, 35.081573], [5.75966, 2.776121, 43.211295], [2.904983, 5.648732, 22.86852], [2.846624, 5.742774, 30.988653], [2.846421, 5.879966, 39.148584], [2.815813, 6.08543, 47.252358], [0.083832, 3.068364, 30.997873], [0.093579, 2.939966, 39.148584], [-0.11799, 2.646274, 47.35773]]}}, "run_times": ["r²SCAN relaxation of a strained layer in the DFT code, 4 runs (20 atoms): 50 to 77 s each on 16 vCPUs (AMD EPYC, Intel Xeon).", "r²SCAN bands and permittivity of a strained layer in the DFT code, 2 runs (20 atoms): 72 to 159 s each on 16 vCPUs (AMD EPYC).", "r²SCAN, HSE06, dielectric-dependent hybrid and spin–orbit levels of a strained layer in the DFT code, 2 runs (20 atoms): 147 to 179 s each on 16 vCPUs (AMD EPYC).", "r²SCAN relaxation of the superlattice (120 atoms): 515 s on 16 vCPUs (AMD EPYC)."]}